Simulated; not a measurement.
{"step": "Mo((CH3)3CN)(N(CH3)2)2* → Mo(N(CH3)2)2* + (CH3)3CN*", "face": "β-Mo₂N(001)", "about": "Part of a network of reactions for the thermal atomic layer deposition of Mo2N on itself. The slab was cut from the crystal at rev-vdW-DF2's lattice (a = 4.244, c = 7.987 Å), and is 10.3 Å thick, with its lowest 67% of atoms held and Mo and N outermost. In rev-vdW-DF2 it had the lowest surface energy of 12 endings with the film's own formula, of 8 low-index faces that aren't polar, each in its smallest cell. In rev-vdW-DF2's tests of this slab with Cl, CO and an adatom, a finer k-mesh than the energies' moved an energy of adsorption by up to 0.03 eV (1.3%), a wider cell (where the site was the same) by 0.01 eV (0.4%), and more held layers by 0.01 eV (0.6%), where the percentages are of those energies' mean size. In rev-vdW-DF2 3.5% of the bulk crystal's phonon modes are imaginary, down to 125i cm⁻¹, so it may distort, though this slab didn't. By that functional's static energies this ending would take up more N wherever the film is stable, so a lone fragment here binds to a face that would probably be partly covered. Vibrations are taken on a rigid slab, so by the reduced mass the stretch of a bond to one of its N, other than H's, can be a quarter or more too low. The film is taken to be this form of the crystal, though it may grow in another, or be amorphous.", "method": "Plane-wave PAW DFT in our DFT code. rev-vdW-DF2 made the structures and vibrations, from starts that learned potentials proposed, and r²SCAN+rVV10, optB88-vdW and RPBE are single points on those structures. optB88-vdW is close kin to rev-vdW-DF2, so their agreement shows little, and RPBE has no dispersion, so it binds large fragments too weakly. A star marks what is adsorbed. Each fragment is alone in its cell on a clean face, where a film that grows is crowded and rough. Energies are electronic, with no zero-point energy unless they say so. The slab is Mo108N54, with its lowest 108 atoms held, in a cell of 1.62 nm² by 27.5 Å, with a dipole correction. Its k-mesh is 2×2 shifted for structures and 2×2 shifted for energies, which are extrapolated from a Gaussian smearing of 0.2 eV. Each energy had a search for lower electronic states. rev-vdW-DF2's also tested for a magnet, and the other methods have spin only where it found one. Wavenumbers are with the slab held still, so by the reduced mass the stretch of a bond to one of its atoms is too low, by up to about half where that atom is much the lighter. Reactants and products are each at their lowest found, and apart, from runs that aren't among those timed here. Atoms count as bonded within 1.22 times the sum of their covalent radii plus 0.1 Å, and hollows of different stacking aren't told apart.", "search": "The learned potential PET-MAD began 18 scans and 40 guesses with the bonds half made, and refined the lowest, which it also tried at 24 other places. Another learned potential climbed from 32 copies of the lowest tops. DFT tried 4 of the lowest paths, and a lower one may exist. Moves between sites and conformers are taken to be faster than the step. One calculator jumped between all these structures, which is the likely cause of any warning on its trajectory's energy.", "known_errors": ["Against 15 barriers of small molecules on Ru, Rh, Ir and NiAl, derived from measurements (three are those of functionals that match molecular beams, one of them RPBE), the mean absolute error was 0.41 eV (46% of the mean size) in rev-vdW-DF2, 0.50 (55%) in r²SCAN+rVV10, 0.35 (39%) in optB88-vdW and 0.16 (18%) in RPBE. On average rev-vdW-DF2 put the 7 from the gas 0.56 eV (77%) too low, the 5 splittings on the surface 0.29 eV (31%) too low and the 3 recombinations 0.28 eV (22%) too high. In rev-vdW-DF2, 29 differences between them of over 0.2 eV (0.87 on average) were 58% off, and 86% had the right sign. So rev-vdW-DF2 missed our pass mark (0.2 eV and 25%, with differences under 50% off and 85% right in sign). RPBE met it. Trends between faces are barely tested. No measured case had a halogen, a precursor or a large ligand, or was on Mo or a silicide.", "In all 26 whole reactions that were checked against tabulated enthalpies (of metal halides, carbonyls and RuO₄), all four methods put the way from the gaseous precursor to the film too far uphill, by a mean 1.6 to 1.9 eV a molecule (47% to 57% of the mean size). Their spread doesn't show this error, and how it's shared among the steps is unknown.", "A random 162 steps were searched again on PET-MAD alone, about three times as hard and from another seed. In rev-vdW-DF2 its top was over 0.1 eV lower (about 14% of a typical barrier) in 24, and that much higher in 11. Only 10 of the lower ones were converged saddles that lead to the products, and those were at most 0.5 eV lower.", "As a test of the program alone, VASP made r²SCAN+rVV10 single points on the same structures for 1099 steps of smaller fragments without spin. Its barriers differed from our DFT code's by a mean 0.004 eV (0.6% of their mean size), and by at most 0.03."], "outcome": "The top is a saddle that was converged on DFT's forces, with a negative curvature along its mode. DFT relaxations from its two sides gave the structures before and after it. Those could stop at 0.05 eV/Å, so either may be a shelf and no true minimum.", "top_above_the_reactants_eV": {"rev-vdW-DF2": 1.03, "r²SCAN+rVV10": 1.18, "optB88-vdW": 0.92, "RPBE": 0.77, "range": "0.41 eV, 42% of their mean size (0.26 eV without RPBE)"}, "reaction_energy_eV": {"rev-vdW-DF2": -0.04, "r²SCAN+rVV10": 0.2, "optB88-vdW": -0.07, "RPBE": -0.22, "range": "0.42 eV, 317% of their mean size (0.27 eV without RPBE)", "signs": "differ"}, "rates": {"about": "By transition-state theory, at kT/h over the highest in free energy of the top and the two sides, with no tunnelling, diffusion or count of equivalent paths. Where two fragments meet, a constant is per site, and is to be multiplied by both coverages. The adsorbate's atoms vibrate harmonically on a rigid slab, with imaginary modes and those under 50 cm⁻¹ raised to that, which understates the entropy of what is loosely bound.", "°C": [200, 300, 400], "forward": {"rev-vdW-DF2_zero_point_change_to_the_top_eV": 0.01, "rev-vdW-DF2_prefactor_over_the_top_at_300_°C_per_s": "6.4e+12", "log10_rate_constant_per_s": {"rev-vdW-DF2": [1.7, 3.7, 5.1], "r²SCAN+rVV10": [0.0, 2.3, 3.9], "optB88-vdW": [2.8, 4.6, 5.9], "RPBE": [4.4, 5.9, 6.9], "range": [4.4, 3.6, 3.0], "range_without_RPBE": [2.8, 2.3, 2.0]}}, "backward": {"rev-vdW-DF2_zero_point_change_to_the_top_eV": 0.01, "rev-vdW-DF2_prefactor_over_the_top_at_300_°C_per_s": "8.9e+11", "log10_rate_constant_per_s": {"rev-vdW-DF2": [0.4, 2.4, 3.9], "r²SCAN+rVV10": [1.4, 3.2, 4.5], "optB88-vdW": [1.3, 3.2, 4.5], "RPBE": [1.2, 3.1, 4.4], "range": [1.0, 0.8, 0.6], "range_without_RPBE": [1.0, 0.8, 0.6]}}}, "in_rev-vdW-DF2": {"apart": {"Mo((CH3)3CN)(N(CH3)2)2*": "Mo to 4 Mo and 1 N; N to 2 Mo; N to 1 Mo (×2)", "Mo(N(CH3)2)2*": "Mo to 4 Mo; N to 1 Mo (×2)", "(CH3)3CN*": "N to 4 Mo"}, "along_the_path": {"before": {"eV_against_the_top_on_the_structures_mesh": -1.01, "parting_Mo1–N15_Å": 1.85, "bonded": "Mo to 4 Mo; N to 1 Mo (×3)"}, "top": {"eV_against_the_top_on_the_structures_mesh": 0.0, "parting_Mo1–N15_Å": 2.72, "bonded": "Mo to 4 Mo; N to 1 Mo (×3)"}, "after": {"eV_against_the_top_on_the_structures_mesh": -0.04, "parting_Mo1–N15_Å": 3.2, "bonded": "Mo to 4 Mo; N to 1 Mo (×3)"}}, "at_the_top": {"bonds_to_the_slab_Å": {"Mo1–Mo(s)": [2.35, 2.8, 2.8, 2.87], "N15–Mo(s)": [1.8], "N20–Mo(s)": [2.21], "N29–Mo(s)": [2.21]}, "own_bonds_Å": {"C2–C6": 1.54, "C6–C7": 1.54, "C6–C11": 1.54, "C6–N15": 1.46, "Mo1–N20": 2.16, "C16–N20": 1.47, "N20–C21": 1.47, "Mo1–N29": 2.16, "C25–N29": 1.47, "N29–C30": 1.47}, "bader_charge_e": -1.01, "bader_charges_e": {"Mo1": 0.75, "C2": 0.02, "C6": 0.38, "C7": 0.01, "C11": 0.01, "N15": -1.04, "C16": 0.3, "N20": -1.1, "C21": 0.3, "C25": 0.3, "N29": -1.1, "C30": 0.3}, "work_function_eV": {"clean": 4.16, "with_it": 3.36}, "d_band_centre_of_the_bonded_atoms_when_clean_eV": -0.31, "largest_move_of_a_slab_atom_Å": 0.44, "wavenumbers_cm-1": "87i 68 77 91 104 113 124 129 162 163 176 191 195 208 219 243 253 259 270 277 284 288 292 303 328 330 362 371 418 430 442 488 512 513 533 774 879 881 905 910 915 983 999 1005 1005 1025 1055 1057 1104 1106 1106 1108 1143 1172 1180 1195 1195 1312 1322 1353 1361 1362 1386 1387 1409 1410 1416 1419 1425 1425 1426 1430 1431 1437 1439 1446 1452 1457 2760 2761 2840 2842 2866 2870 2895 2897 2899 2900 2957 2970 2977 3021 3026 3028 3032 3034 3043 3091 3092", "structure_Å": "Mo1 0.00 0.00 1.67; C2 2.73 -0.01 4.34; H3 2.08 0.88 4.39; H4 2.10 -0.90 4.39; H5 3.39 0.00 5.22; C6 3.57 0.00 3.05; C7 4.48 1.25 3.03; H8 5.18 1.22 3.89; H9 5.10 1.24 2.11; H10 3.91 2.18 3.09; C11 4.49 -1.24 3.03; H12 3.92 -2.18 3.06; H13 5.18 -1.23 3.88; H14 5.11 -1.22 2.11; N15 2.71 0.00 1.87; C16 1.21 -2.80 2.66; H17 1.18 -3.89 2.44; H18 2.15 -2.38 2.31; H19 1.15 -2.70 3.76; N20 0.07 -2.13 2.01; C21 -1.15 -2.71 2.59; H22 -1.10 -2.67 3.70; H23 -1.25 -3.79 2.31; H24 -2.05 -2.18 2.26; C25 1.21 2.80 2.66; H26 1.18 3.89 2.44; H27 1.15 2.69 3.76; H28 2.15 2.39 2.30; N29 0.07 2.13 2.01; C30 -1.15 2.71 2.60; H31 -1.25 3.79 2.32; H32 -1.10 2.67 3.70; H33 -2.05 2.18 2.26; Mo(s) -1.64 0.00 -0.01; Mo(s) 2.41 0.00 0.09; Mo(s) 0.31 2.07 -0.19; Mo(s) 0.31 -2.07 -0.19"}}, "notes": ["Whatever has over nine atoms other than H is in a wider cell than the rest. Each energy is taken against its own cell's clean slab."], "doubts": ["Some of these results are doubtful; see the notes after them."], "notes_on_the_results": {"doubts": ["The top had the program's warning on its electronic state: density in vacuum."]}, "run_times": ["a search for a fragment's poses with the learned potential PET-MAD (195 atoms): 1,445 s on 16 vCPUs (AMD EPYC).", "a search for a step's saddles with the learned potential PET-MAD (195 atoms): 1,993 s on 16 vCPUs (Intel Xeon).", "rev-vdW-DF2 search for a saddle and its ends in our DFT code, with the learned potential PET-MAD choosing the steps, 2 runs (195 atoms): 1,723 to 3,182 s each on 16 vCPUs (AMD EPYC).", "rev-vdW-DF2 relaxation of a slab in our DFT code (162 atoms): 446 s on 16 vCPUs (Intel Xeon).", "rev-vdW-DF2 single point on a slab in our DFT code, with a search for lower electronic states, 3 runs (162 to 195 atoms): 73 to 807 s each on 16 vCPUs (AMD EPYC, Intel Xeon).", "r²SCAN+rVV10 single point on a slab in our DFT code, with a search for lower electronic states, 2 runs (162 to 195 atoms): 229 to 348 s each on 16 vCPUs (AMD EPYC).", "optB88-vdW single point on a slab in our DFT code, with a search for lower electronic states, 2 runs (162 to 195 atoms): 88 to 534 s each on 16 vCPUs (Intel Xeon).", "RPBE single point on a slab in our DFT code, with a search for lower electronic states, 2 runs (162 to 195 atoms): 68 to 112 s each on 16 vCPUs (AMD EPYC, Intel Xeon).", "searches for saddles and their ends with a learned potential, and not DFT (195 atoms): 27 s on one shared H100.", "rev-vdW-DF2 force constants of an adsorbate by finite differences in our DFT code, 6 runs (195 atoms): 1,395 to 2,726 s each on 16 vCPUs (AMD EPYC, Intel Xeon)."]}